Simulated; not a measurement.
{"formula": "LaFeIn5", "space_group": "P4/mmm", "property": "magnetocrystalline anisotropy and orbital moments", "method": {"name": "r²SCAN with spin–orbit coupling, in the projected form, by second variation, summed by tetrahedra", "program": "dft", "known_error": "On 20 ferromagnetic metals in our tests, given their measured structures and orders, it had the measured easy direction for 16 and the anisotropy constant within a factor of two for 10, but another order can reverse its sign. r²SCAN has no unique form for spins that can tilt. On 60 random magnets with small cells, in the DFT code but with smearing, older PAW data and coarser k-meshes, the spin–orbit part in its multicollinear form, which we trust less, differed from the projected form's by a median of 21%, and had the other sign for 6. In the projected form, second variation came within 10% of self-consistent runs for 56 of the 58 of those that had both."}, "notes": ["In the calculated order, spins are opposed in all of the Fe–Fe pairs at 4.70 Å and in none at 6.65 Å. The real crystal's pattern can be another.", "The anisotropy is for 0 K, and includes the dipolar energy. We haven't tested the orbital moments against measurements.", "The remaining notes are on the crystal's structure and ground state.", "r²SCAN puts the magnetic metals Cr, Fe and Co too low in energy beside many of their compounds, so one that has been made can seem unstable, most of all where that element is among its competing phases.", "r²SCAN can give a metal moments that are too large, or that the real one lacks, and can choose the wrong order."], "structure": {"cell": {"a": 4.702, "c": 7.73}, "sites": [["La", "1a", 0, 0, 0], ["Fe", "1b", 0, 0, 0.5], ["In", "1c", 0.5, 0.5, 0], ["In", "4i", 0, 0.5, 0.3094]], "relaxed_in": "r²SCAN", "starting_structure": "a calculated one from the Alexandria database"}, "values": {"anisotropy_constant_MJ_per_m3": -0.78, "anisotropy_energy_meV_per_magnetic_atom": -0.83, "easy_plane_at_right_angles_to": "c", "direction_is_clear_of_the_k_point_error": true, "orbital_moments_μB": {"spins along c": {"Fe": 0.067}, "spins along a": {"Fe": 0.084}}}, "ground_state": {"method": "r²SCAN", "program": "dft", "energy_above_hull_meV_per_atom": 39, "magnetic_order": "antiferromagnetic"}, "notes_on_the_results": {"notes": ["Spin–orbit coupling is added to the collinear state by second variation. In r²SCAN the spin moments within atomic spheres are Fe ±2.70 μB.", "The spins lie in the plane at right angles to c. Along c they cost 0.83 meV per magnetic atom more, so K = −0.78 MJ/m³, to within about 0.01 from the k-points and how they are summed.", "In meV per magnetic atom, the energy along a less that along c is made of −0.84 from spin–orbit coupling in second variation with smearing, +0.00 from removing the smearing and +0.01 from the dipolar fields between the atoms (without a sample's shape). Half the change in each element's spin–orbit energy is La −0.04, Fe −0.28, In −0.51. That splits what two elements cause together equally between them, and would add up to the first part if second order were exact.", "Orbital moments are means over a site's atoms, projected on orthogonalised (Löwdin) atomic orbitals, in second variation, and positive where parallel to the atom's spin.", "The dipolar part is summed over the spin density of the run without spin–orbit coupling. It leaves out each atom's field on itself, taking an atom to be all the points that lie nearest to it.", "In its projected form, r²SCAN sees the spin density only along the direction that is being tested, so a tilt of the spins away from that direction has no exchange field.", "The finest k-mesh has 1,176 points. The directions' energies are summed on it by tetrahedra, which have no smearing but converge more slowly with the k-mesh. The density, the spin and orbital moments and the elements' shares have a Gaussian smearing of 0.1 eV. The PAW data and the cutoff, of 561 eV, are the defaults of the DFT code."]}, "run_times": {"this_property": ["r²SCAN single point (14 atoms, 147 k-points, spin-polarised): 29 s on 4 vCPUs (Intel Xeon).", "NumPy and SciPy, dipolar sum over the spin density: 6 s on 4 vCPUs (Intel Xeon).", "r²SCAN single point with force-theorem magnetic anisotropy, continued from the converged state (14 atoms, 147 k-points, 1,176-point k-mesh for the non-self-consistent bands, spin-polarised): 5.5 min on 4 vCPUs (Intel Xeon).", "Together these used 25 vCPU-minutes."]}}